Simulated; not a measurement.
{"formula": "Ba3AlHO4", "space_group": "Pnma", "property": "electric field gradients and quadrupole couplings", "method": {"name": "r²SCAN", "program": "dft", "known_error": "In our tests on 74 crystals, 83 quadrupole couplings of various elements lay typically 10% from the measured ones, and within 25% four times in five, though small ones can be far off."}, "notes": ["The gradients are for atoms at rest. Vzz is the tensor's principal value of largest size. A coupling is the size of eQVzz/h, for the isotope's tabulated quadrupole moment Q (Stone, IAEA, INDC(NDS)-0833, 2021). A site's number counts its element's sites in the structure's order.", "Our tests had no ²H. Where water or a CH₃, NH₃ or NH₄ group turns, a measured coupling is an average, and can be far smaller.", "The remaining notes are on the crystal's structure and ground state.", "The gap in r²SCAN is typically 20 to 30% too narrow, by our tests."], "caution": "Some of these results are doubtful; see the notes after them.", "structure": {"cell": {"a": 10.483, "b": 8.173, "c": 7.255}, "sites": [["Ba", "4c", 0.0363, 0.25, 0.0982], ["Ba", "8d", 0.1649, 0.0256, 0.602], ["Al", "4c", 0.396, 0.25, 0.8105], ["O", "4c", 0.2316, 0.25, 0.8703], ["O", "4c", 0.4879, 0.25, 0.0163], ["O", "8d", 0.0725, 0.5659, 0.1944], ["H", "4c", 0.2696, 0.25, 0.3391]], "relaxed_in": "r²SCAN", "starting_structure": "a measured one from the Crystallography Open Database"}, "values": {"sites": {"Ba1": {"Vzz_1e21_V_per_m2": 11.5, "asymmetry": 0.08, "isotope": "137Ba", "quadrupole_coupling_size_MHz": 65.7, "highest_NQR_line_MHz": 32.9}, "Ba2": {"Vzz_1e21_V_per_m2": 11.3, "asymmetry": 0.43, "isotope": "137Ba", "quadrupole_coupling_size_MHz": 64.3, "highest_NQR_line_MHz": 33.1}, "Al": {"Vzz_1e21_V_per_m2": -1.19, "asymmetry": 0.17, "Vzz_axis": "along b", "isotope": "27Al", "quadrupole_coupling_size_MHz": 4.22, "highest_NQR_line_MHz": 1.26}, "O1": {"Vzz_1e21_V_per_m2": -0.21, "asymmetry": 0.25, "isotope": "17O", "quadrupole_coupling_size_MHz": 0.131, "highest_NQR_line_MHz": 0.039}, "O2": {"Vzz_1e21_V_per_m2": -0.78, "asymmetry": 0.91, "isotope": "17O", "quadrupole_coupling_size_MHz": 0.485, "highest_NQR_line_MHz": 0.13}, "O3": {"Vzz_1e21_V_per_m2": -0.62, "asymmetry": 0.79, "isotope": "17O", "quadrupole_coupling_size_MHz": 0.382, "highest_NQR_line_MHz": 0.105}, "H": {"Vzz_1e21_V_per_m2": -0.037, "asymmetry": 0.19, "isotope": "2H", "quadrupole_coupling_size_MHz": 0.0026, "highest_NQR_line_MHz": 0.002}}}, "ground_state": {"method": "r²SCAN", "program": "dft", "energy_above_hull_meV_per_atom": 0, "magnetic_order": "none"}, "notes_on_the_results": {"notes": ["By Löwdin's projections, Al's p orbital along the axis of Vzz holds 0.47 electrons, and the two across it 0.46 each on average. These counts move charge from anions to cations, so they compare only between sites with like neighbours, and to about 0.03 electron. In our tests an imbalance of under 0.2 electron followed the gradient poorly.", "Where the asymmetry is near 1, Vzz's sign and axis say little."]}, "run_times": {"this_property": ["r²SCAN single point with electric field gradients (36 atoms, 72 k-points): 14 s on 16 vCPUs (AMD EPYC).", "r²SCAN single point (36 atoms, 72 k-points): 21 s on 16 vCPUs (AMD EPYC).", "Together these used 9.3 vCPU-minutes."]}}